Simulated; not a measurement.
{"formula": "Ta2O5", "space_group": "Pbam", "property": "band gap", "method": {"name": "HSE06, without phonons or spin–orbit coupling, but for the values that name the coupling", "program": "dft"}, "notes": ["The change that spin–orbit coupling makes to the gap is from HSE06 made self-consistent with it.", "Coordinates of k are in the reciprocal axes of the conventional cell."], "caution": "The crystal's structure or ground state is in some doubt; see the notes after the results.", "values": {"band_gap_eV": 4.59, "gap_type": "direct", "valence_top_at": "zone-boundary point k = (0, 0, 0.5)", "conduction_bottom_at": "zone-boundary point k = (0, 0, 0.5)", "least_direct_gap_eV": 4.59, "band_gap_with_spin_orbit_eV": 4.56, "least_direct_gap_with_spin_orbit_eV": 4.56}, "measured": ["Measured on Ta2O5 (phase not stated): band gap 4.0 eV.", "Measured on Ta2O5 (Amm2): band gap 4.0 eV (powder, diffuse reflectance).", "Measured on Ta2O5 (phase not stated): band gap 4.2 eV (300 K).", "Measured on Ta2O5 (phase not stated): band gap 4.0 eV (approximate)."], "structure": {"cell": {"a": 5.603, "b": 12.125, "c": 3.563}, "sites": [["Ta", "4g", 0.1471, 0.1424, 0], ["O", "2a", 0, 0, 0], ["O", "4g", -0.1177, 0.2281, 0], ["O", "4h", 0.2364, 0.618, 0.5]], "relaxed_in": "r²SCAN", "starting_structure": "a calculated one from the Materials Project"}, "ground_state": {"method": "r²SCAN", "program": "dft", "energy_above_hull_meV_per_atom": 114, "band_gap_eV": 3.56, "band_gap_with_spin_orbit_eV": 3.52, "magnetic_order": "none"}, "notes_on_the_results": {"notes": ["The remaining notes are on the crystal's structure and ground state.", "The crystal's relaxation moved far from the starting structure.", "The crystal lies 114 meV per atom above another structure of this formula, one built by analogy with a form of Nb₂O₅, in space group C2/c.", "Another structure of this formula, one from the Materials Project in space group C2/m, lies 101 meV per atom below the crystal."], "on_the_method": {"known_error": "In our tests on 35 oxides of early transition metals to which it gave over 4 eV, HSE06's gap was always wider than the measured one, mostly an edge of absorption, by 1.0 eV on average."}}, "run_times": {"this_property": ["HSE06 single point with band energies, 2 runs (14 atoms): 11 s (18 k-points, bands at 1 k-point) and 19 s (24 k-points, bands at 4 k-points) on 16 vCPUs (AMD EPYC).", "HSE06+SOC single point with band energies (14 atoms, 18 k-points, bands at 1 k-point): 82 s on 16 vCPUs (AMD EPYC).", "Together these used 30 vCPU-minutes."]}}